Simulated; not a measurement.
{"formula": "C14H12Cl2OS", "space_group": "P1", "property": "Bader charges", "method": {"name": "r²SCAN+rVV10, with Bader's analysis of the density", "program": "our DFT code", "known_error": "In our tests on over 100 crystals, our DFT code's and VASP's mean charges of an element differed by 0.01 e in the median, and by about 0.3 e at most, in perchlorates, where our DFT code's match a calculation with all the electrons."}, "notes": ["Sites are numbered by element in the order of the structure's list, and are given only where an element's atoms differ by 0.05 e or more.", "A Bader charge is not an oxidation state: in a salt it's usually smaller, and in an alloy it also counts how the atoms share the space.", "Our own script averages the atoms' charges, and gives any maximum of the density on a bond between two like atoms of a non-metal or metalloid to those atoms.", "The remaining notes are on the crystal's structure and ground state.", "In a crystal of molecules, the gap in r²SCAN+rVV10 was typically 35 to 45% narrower than by G₀W₀ in our tests."], "values": {"mean_charges_e": {"C": -0.03, "H": 0.08, "O": -1.33, "S": 1.35, "Cl": -0.25}, "charges_of_unlike_sites_e": {"C1": 0.02, "C2": 0.0, "C3": -0.04, "C4": -0.06, "C5": -0.06, "C6": -0.06, "C7": -0.05, "C8": -0.06, "C9": -0.05, "C10": -0.03, "C11": 0.0, "C12": -0.05, "C13": -0.05, "C14": 0.04, "C15": -0.03, "C16": 0.03, "C17": -0.01, "C18": -0.05, "C19": -0.21, "C20": 0.03, "C21": 0.03, "C22": -0.01, "C23": 0.0, "C24": 0.01, "C25": 0.01, "C26": -0.01, "C27": -0.21, "C28": 0.02, "H1": 0.09, "H2": 0.11, "H3": 0.05, "H4": 0.05, "H5": 0.07, "H6": 0.06, "H7": 0.09, "H8": 0.08, "H9": 0.12, "H10": 0.05, "H11": 0.07, "H12": 0.04, "H13": 0.06, "H14": 0.06, "H15": 0.06, "H16": 0.06, "H17": 0.09, "H18": 0.1, "H19": 0.11, "H20": 0.12, "H21": 0.11, "H22": 0.07, "H23": 0.05, "H24": 0.08}, "mean_basin_volumes_Å3": {"C": 10.7, "H": 6.3, "O": 17.9, "S": 16.3, "Cl": 29.7}}, "structure": {"cell": {"a": 8.915, "b": 9.585, "c": 9.831, "alpha": 83.82, "beta": 62.31, "gamma": 62.04}, "sites": [["C", "1a", 0, 0, 0], ["C", "1a", 0.001, 0.0186, 0.8576], ["C", "1a", 0.0392, 0.3, 0.308], ["C", "1a", 0.0527, 0.3776, 0.7175], ["C", "1a", 0.0556, 0.393, 0.8553], ["C", "1a", 0.1179, 0.4024, 0.2766], ["C", "1a", 0.16, 0.1362, 0.2647], ["C", "1a", 0.2128, 0.2594, 0.5959], ["C", "1a", 0.2208, 0.2932, 0.8694], ["C", "1a", 0.3171, 0.343, 0.2016], ["C", "1a", 0.3524, 0.6274, 0.6222], ["C", "1a", 0.359, 0.0755, 0.1903], ["C", "1a", 0.3764, 0.1591, 0.611], ["C", "1a", 0.3753, 0.6394, 0.7498], ["C", "1a", 0.3829, 0.1762, 0.7471], ["C", "1a", 0.3972, 0.4563, 0.1764], ["C", "1a", 0.4229, 0.4781, 0.3142], ["C", "1a", 0.437, 0.1788, 0.1588], ["C", "1a", 0.4678, 0.6566, 0.4799], ["C", "1a", 0.5131, 0.6796, 0.7335], ["C", "1a", 0.5636, 0.0699, 0.7597], ["C", "1a", 0.6076, 0.6937, 0.464], ["C", "1a", 0.6331, 0.7036, 0.591], ["C", "1a", 0.7272, 0.1043, 0.6528], ["C", "1a", 0.8807, 0.8092, 0.0384], ["C", "1a", 0.881, 0.8291, 0.8963], ["C", "1a", 0.9398, 0.9342, 0.8078], ["C", "1a", 0.9399, 0.8953, 0.0882], ["H", "1a", 0.0476, 0.0645, 0.0403], ["H", "1a", 0.0522, 0.0966, 0.7855], ["H", "1a", 0.0243, 0.5301, 0.3112], ["H", "1a", 0.1, 0.0553, 0.2884], ["H", "1a", 0.2093, 0.2438, 0.4902], ["H", "1a", 0.2235, 0.3054, 0.9766], ["H", "1a", 0.2442, 0.5965, 0.6359], ["H", "1a", 0.2873, 0.6165, 0.861], ["H", "1a", 0.2995, 0.4908, 0.4246], ["H", "1a", 0.2963, 0.5734, 0.1656], ["H", "1a", 0.4537, 0.9479, 0.156], ["H", "1a", 0.5003, 0.0667, 0.5158], ["H", "1a", 0.535, 0.4164, 0.0708], ["H", "1a", 0.5374, 0.0819, 0.8788], ["H", "1a", 0.5919, 0.1321, 0.1004], ["H", "1a", 0.6126, 0.9451, 0.7251], ["H", "1a", 0.6969, 0.7143, 0.352], ["H", "1a", 0.7392, 0.1171, 0.5369], ["H", "1a", 0.7446, 0.7293, 0.579], ["H", "1a", 0.8343, 0.728, 0.1081], ["H", "1a", 0.8399, 0.7606, 0.8532], ["H", "1a", 0.8842, 0.3485, 0.3664], ["H", "1a", 0.925, 0.4555, 0.7056], ["H", "1a", 0.9286, 0.4806, 0.9528], ["O", "1a", 0.6118, 0.6485, 0.1759], ["O", "1a", 0.9712, 0.7941, 0.5705], ["S", "1a", 0.4313, 0.666, 0.314], ["S", "1a", 0.9685, 0.9406, 0.6146], ["Cl", "1a", 0.5375, 0.6961, 0.8954], ["Cl", "1a", 0.6335, 0.3114, 0.3084], ["Cl", "1a", 0.7033, 0.2817, 0.7212], ["Cl", "1a", 0.9422, 0.8675, 0.2654]], "relaxed_in": "r²SCAN+rVV10", "starting_structure": "a measured one from the Crystallography Open Database"}, "ground_state": {"method": "r²SCAN+rVV10", "program": "our DFT code", "energy_above_hull_meV_per_atom": 207, "magnetic_order": "none"}, "run_times": {"this_property": ["Our DFT code, r²SCAN+rVV10 single point with Bader charges (60 atoms, 80 k-points): 50 s on 16 vCPUs (AMD EPYC)."]}}